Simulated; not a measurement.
{"series": "Core levels after adsorption of C2H2 on Ru(0001)", "what_changes": "how the surface is ended", "about": "These values are gathered from the members' own records, and the series may have further members that aren't given here. A pair of members is compared in the methods that have both. The methods disagree on it if two put it in opposite orders, each by more than any stated margin, and it's otherwise too close to tell if one is within that margin. Signs are counted likewise. A percentage is null where the mean size is within the margin. Agreement between methods doesn't show that they're right.", "quantities": [{"quantity": "C 1s binding energy from the Fermi level, in eV", "methods_and_checks": ["Plane-wave PAW DFT in VASP 6.6.1, as the difference of total energies with and without a core hole, corrected on a surface for the hole's periodic images. Each functional takes the same structure, which r²SCAN+rVV10 in our DFT code relaxed, mostly from a learned potential's proposal. Each element's binding energies are tied to one measured line, so the functionals' agreement on their size shows little, and it's their changes between members that test them. The runs have a frozen core, and on our test molecules r²SCAN's 2p shifts of Al, Si, P and S were on average 6 to 7% larger than all-electron PySCF's, by up to 0.6 eV, and some metals' were off by as large a share or more. A small shift whose initial- and final-state parts nearly cancel can be off by a larger one. A member with unlike atoms of an element gives the sort that its note names. Unless the quantity names an element, that atom can be of another element from one member to the next, as the one that binds comes first. Outside metals each face has its own zero, its vacuum level, so a change of binding energy between faces includes that of their potentials, and spectra wouldn't show it as it stands. Members can differ in their site and coverage, and their own records have the known errors."], "members": [{"member": "bare Ru(0001)", "note": "1s of C in C2H2, bonded to H and C, and to 3 Ru of the surface", "r²SCAN": 283.86, "RPBE": 283.92, "PBEsol": 284.07}, {"member": "Ru(0001), with a full layer of H in fcc hollows", "note": "1s of C in C2H2, bonded to H and C, and to 2 Ru of the surface", "r²SCAN": 283.5, "RPBE": 283.58, "PBEsol": 283.73}, {"member": "Ru(0001), with a quarter layer of O in hcp hollows (2×2)", "note": "1s of C in C2H2, bonded to H and C, and to 2 Ru of the surface", "r²SCAN": 283.39, "RPBE": 283.46, "PBEsol": 283.6}], "agreement": {"margin": 0.1, "all methods": {"on_each_member's_sign": {"agree": 3, "disagree": 0}, "on_each_pair's_order": {"agree": 3, "disagree": 0}}, "RPBE against r²SCAN": {"on_each_member's_sign": {"agree": 3, "disagree": 0}, "on_each_pair's_order": {"agree": 3, "disagree": 0}, "mean_difference": 0.07, "mean_absolute_difference_as_percent_of_the_mean_size": 0.0, "mean_absolute_difference_in_changes_between_members_as_percent_of_their_mean_size": 4.3}, "PBEsol against r²SCAN": {"on_each_member's_sign": {"agree": 3, "disagree": 0}, "on_each_pair's_order": {"agree": 3, "disagree": 0}, "mean_difference": 0.217, "mean_absolute_difference_as_percent_of_the_mean_size": 0.1, "mean_absolute_difference_in_changes_between_members_as_percent_of_their_mean_size": 4.3}}}, {"quantity": "shift from free C2H2's C bonded to H and C, in eV", "methods_and_checks": ["Plane-wave PAW DFT in VASP 6.6.1, as the difference of total energies with and without a core hole, corrected on a surface for the hole's periodic images. Each functional takes the same structure, which r²SCAN+rVV10 in our DFT code relaxed, mostly from a learned potential's proposal. Each element's binding energies are tied to one measured line, so the functionals' agreement on their size shows little, and it's their changes between members that test them. The runs have a frozen core, and on our test molecules r²SCAN's 2p shifts of Al, Si, P and S were on average 6 to 7% larger than all-electron PySCF's, by up to 0.6 eV, and some metals' were off by as large a share or more. A small shift whose initial- and final-state parts nearly cancel can be off by a larger one. A member with unlike atoms of an element gives the sort that its note names. Unless the quantity names an element, that atom can be of another element from one member to the next, as the one that binds comes first. Outside metals each face has its own zero, its vacuum level, so a change of binding energy between faces includes that of their potentials, and spectra wouldn't show it as it stands. Members can differ in their site and coverage, and their own records have the known errors."], "members": [{"member": "bare Ru(0001)", "note": "1s of C in C2H2, bonded to H and C, and to 3 Ru of the surface; counted from free C2H2's C bonded to H and C", "r²SCAN": -2.45, "RPBE": -2.51, "PBEsol": -2.22}, {"member": "Ru(0001), with a full layer of H in fcc hollows", "note": "1s of C in C2H2, bonded to H and C, and to 2 Ru of the surface; counted from free C2H2's C bonded to H and C", "r²SCAN": -2.86, "RPBE": -2.88, "PBEsol": -2.71}, {"member": "Ru(0001), with a quarter layer of O in hcp hollows (2×2)", "note": "1s of C in C2H2, bonded to H and C, and to 2 Ru of the surface; counted from free C2H2's C bonded to H and C", "r²SCAN": -2.76, "RPBE": -2.81, "PBEsol": -2.56}], "agreement": {"margin": 0.1, "all methods": {"on_each_member's_sign": {"agree": 3, "disagree": 0}, "on_each_pair's_order": {"agree": 2, "disagree": 0, "too_close_to_tell": 1}}, "RPBE against r²SCAN": {"on_each_member's_sign": {"agree": 3, "disagree": 0}, "on_each_pair's_order": {"agree": 2, "disagree": 0, "too_close_to_tell": 1}, "mean_difference": -0.0433, "mean_absolute_difference_as_percent_of_the_mean_size": 1.6, "mean_absolute_difference_in_changes_between_members_as_percent_of_their_mean_size": 9.8}, "PBEsol against r²SCAN": {"on_each_member's_sign": {"agree": 3, "disagree": 0}, "on_each_pair's_order": {"agree": 2, "disagree": 0, "too_close_to_tell": 1}, "mean_difference": 0.193, "mean_absolute_difference_as_percent_of_the_mean_size": 7.2, "mean_absolute_difference_in_changes_between_members_as_percent_of_their_mean_size": 19.5}}}, {"quantity": "shift from the substrate's own line, of a surface atom that the species has changed, in eV", "methods_and_checks": ["Plane-wave PAW DFT in VASP 6.6.1, as the difference of total energies with and without a core hole, corrected on a surface for the hole's periodic images. Each functional takes the same structure, which r²SCAN+rVV10 in our DFT code relaxed, mostly from a learned potential's proposal. Each element's binding energies are tied to one measured line, so the functionals' agreement on their size shows little, and it's their changes between members that test them. The runs have a frozen core, and on our test molecules r²SCAN's 2p shifts of Al, Si, P and S were on average 6 to 7% larger than all-electron PySCF's, by up to 0.6 eV, and some metals' were off by as large a share or more. A small shift whose initial- and final-state parts nearly cancel can be off by a larger one. A member with unlike atoms of an element gives the sort that its note names. Unless the quantity names an element, that atom can be of another element from one member to the next, as the one that binds comes first. Outside metals each face has its own zero, its vacuum level, so a change of binding energy between faces includes that of their potentials, and spectra wouldn't show it as it stands. Members can differ in their site and coverage, and their own records have the known errors."], "members": [{"member": "bare Ru(0001)", "note": "3d5/2 of surface Ru bonded to 9 Ru, and to 2 C of the species", "r²SCAN": -0.14, "RPBE": -0.13, "PBEsol": -0.13}, {"member": "Ru(0001), with a full layer of H in fcc hollows", "note": "3d5/2 of surface Ru bonded to 3 H and 9 Ru, and to C of the species", "r²SCAN": -0.05, "RPBE": -0.04, "PBEsol": -0.09}, {"member": "Ru(0001), with a quarter layer of O in hcp hollows (2×2)", "note": "3d5/2 of surface Ru bonded to O and 9 Ru, and to C of the species", "r²SCAN": 0.12, "RPBE": 0.12, "PBEsol": 0.11}], "agreement": {"margin": 0.1, "all methods": {"on_each_member's_sign": {"agree": 2, "disagree": 0, "too_close_to_tell": 1}, "on_each_pair's_order": {"agree": 2, "disagree": 0, "too_close_to_tell": 1}}, "RPBE against r²SCAN": {"on_each_member's_sign": {"agree": 2, "disagree": 0, "too_close_to_tell": 1}, "on_each_pair's_order": {"agree": 2, "disagree": 0, "too_close_to_tell": 1}, "mean_difference": 0.00667, "mean_absolute_difference_as_percent_of_the_mean_size": 6.5, "mean_absolute_difference_in_changes_between_members_as_percent_of_their_mean_size": 3.8}, "PBEsol against r²SCAN": {"on_each_member's_sign": {"agree": 2, "disagree": 0, "too_close_to_tell": 1}, "on_each_pair's_order": {"agree": 2, "disagree": 0, "too_close_to_tell": 1}, "mean_difference": -0.0133, "mean_absolute_difference_as_percent_of_the_mean_size": 19.4, "mean_absolute_difference_in_changes_between_members_as_percent_of_their_mean_size": 19.2}}}]}